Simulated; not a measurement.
{"formula": "NaIrIn3", "space_group": "Cmmm", "property": "Mössbauer parameters", "of": {"nucleus": "193Ir"}, "method": {"name": "r²SCAN", "program": "dft", "known_error": "These runs use's own PAW data, which differ from the ground state's."}, "notes": ["Spin–orbit coupling is left out, which can move the gradients at and beside Ir and In. In our tests it moved some heavy elements' by next to nothing, and Bi's in Bi₂Se₃ by over half.", "Where the asymmetry is near 1, the signs and Vzz's axis say little."], "values": {"sites": {"Ir": {"isomer_shift_mm_per_s": -0.54, "quadrupole_splitting_mm_per_s": -1.38, "Vzz_1e21_V_per_m2": -8.03, "asymmetry": 0.86, "Vzz_axis": "along a (towards a neighbouring In)"}}}, "structure": {"cell": {"a": 8.618, "b": 12.668, "c": 4.114}, "sites": [["Na", "4i", 0, 0.2926, 0], ["Ir", "4g", 0.3024, 0, 0], ["In", "2a", 0, 0, 0], ["In", "2c", 0.5, 0, 0.5], ["In", "8q", 0.1973, 0.1366, 0.5]], "relaxed_in": "r²SCAN", "starting_structure": "a calculated one from the Alexandria database"}, "ground_state": {"method": "r²SCAN", "program": "dft", "energy_above_hull_meV_per_atom": 22, "magnetic_order": "none"}, "notes_on_the_results": {"notes": ["The parameters are for atoms at rest. Velocities are for the γ ray of 73 keV. The splitting has the sign of eQVzz, for the ground level's tabulated quadrupole moment Q of +751 mb (Stone, IAEA, INDC(NDS)-0833, 2021).", "By Löwdin's projections in the DFT code, Ir's d orbitals hold 8.30 electrons, and dxy + dx²−y² − (dxz + dyz)/2 − dz² is +0.09, with z along the axis of Vzz. These counts move charge from anions to cations, so they compare only between sites with like neighbours, and to about 0.03 electron. A positive imbalance makes Vzz more positive, but uneven p orbitals, which aren't counted, often outweigh it.", "The isomer shift is against Ir metal, from the density at the nucleus by a straight line that is fitted to the measured shifts of 7 sites. So few sites make the known error itself unsure, and five of them are complex ions, which we calculated in salts of our own choice."]}, "run_times": {"this_property": ["r²SCAN single point with electric field gradients (10 atoms, 1,920 k-points): 1.9 min on 4 vCPUs (Intel Xeon).", "r²SCAN single point with electric field gradients on a coarser k-mesh as a check (10 atoms, 864 k-points): 20 s on 4 vCPUs (AMD EPYC).", "r²SCAN single point (10 atoms, 384 k-points): 66 s on 4 vCPUs (Intel Xeon).", "Together these used 13 vCPU-minutes."]}}